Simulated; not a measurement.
{"formula": "K2ZnSbH", "space_group": "P2_1/m", "property": "Bader charges", "method": {"name": "r²SCAN+rVV10, with Bader's analysis of the density", "program": "our DFT code", "known_error": "In our tests on over 100 crystals, our DFT code's and VASP's mean charges of an element differed by 0.01 e in the median, and by about 0.3 e at most, in perchlorates, where our DFT code's match a calculation with all the electrons."}, "notes": ["A Bader charge is not an oxidation state: in a salt it's usually smaller, and in an alloy it also counts how the atoms share the space.", "Our own script averages the atoms' charges, and gives any maximum of the density on a bond between two like atoms of a non-metal or metalloid to those atoms.", "The values leave out spin–orbit coupling.", "The remaining notes are on the crystal's structure and ground state.", "The gap in r²SCAN+rVV10 is typically 20 to 30% too narrow, by our tests."], "values": {"mean_charges_e": {"K": 0.77, "Zn": 0.23, "Sb": -1.2, "H": -0.57}, "mean_basin_volumes_Å3": {"K": 24.1, "Zn": 21.7, "Sb": 55.0, "H": 16.5}}, "structure": {"cell": {"a": 7.016, "b": 4.444, "c": 9.573, "beta": 108.65}, "sites": [["K", "2e", 0.1956, 0.25, 0.4032], ["K", "2e", 0.2169, 0.25, 0.959], ["Zn", "2e", 0.5533, 0.25, 0.7632], ["Sb", "2e", 0.6498, 0.25, 0.2867], ["H", "2e", 0.8043, 0.25, 0.8323]], "relaxed_in": "r²SCAN+rVV10", "starting_structure": "a calculated one from the Alexandria database"}, "ground_state": {"method": "r²SCAN+rVV10", "program": "our DFT code", "energy_above_hull_meV_per_atom": 21, "magnetic_order": "none"}, "run_times": {"this_property": ["Our DFT code, r²SCAN+rVV10 single point with Bader charges (10 atoms, 140 k-points): 9 s on 16 vCPUs (Intel Xeon)."]}}